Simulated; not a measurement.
{"step": "SiH4* → SiH3* + H*", "covered_by": "I*, 8 in the cell, or 5.2 a nm²", "face": "NbSi₂(10-12)", "about": "Part of a network of reactions for the thermal atomic layer deposition of NbSi2 on itself. The slab was cut from the crystal at rev-vdW-DF2's lattice (a = 4.810, c = 6.607 Å), and is 7.6 Å thick, with its lowest 52% of atoms held and Si outermost. In rev-vdW-DF2 it had the lowest surface energy, by only 1 to 3%, of 24 endings of 6 low-index faces that aren't polar, each in its smallest cell, at chemical potentials midway between those of the film's equilibria with its two neighbouring solids. In rev-vdW-DF2's tests of this slab with Cl, CO and an adatom, a finer k-mesh than the energies' moved an energy of adsorption by up to 0.006 eV (0.5%), a wider cell (where the site was the same) by 0.01 eV (1.0%), and more held layers by 0.03 eV (2.5%), where the percentages are of those energies' mean size.", "method": "Plane-wave PAW DFT in our DFT code. rev-vdW-DF2 made the structures and vibrations, from starts that learned potentials proposed, and r²SCAN+rVV10, optB88-vdW and RPBE are single points on those structures. optB88-vdW is close kin to rev-vdW-DF2, so their agreement shows little. RPBE has no dispersion, so it binds large fragments too weakly, to the slab and to each other. A star marks what is adsorbed. Energies are electronic, with no zero-point energy unless they say so. PET-MAD ran with D3 dispersion. The slab is Nb27Si60, with its lowest 45 atoms held, in a cell of 1.53 nm² by 22.5 Å, with a dipole correction. Its k-mesh is 2×2 shifted for structures and 3×3 shifted for energies, which are extrapolated from a Gaussian smearing of 0.2 eV. Each energy had a search for lower electronic states. rev-vdW-DF2's also tested for a magnet, and the other methods have spin only where it found one. In a bond or a structure the slab's atoms are marked (s) and the layer's (l), and z is from the slab's highest atom under the layer alone. Atoms count as bonded within 1.22 times the sum of their covalent radii plus 0.1 Å, and hollows of different stacking aren't told apart. Wavenumbers are with the slab held still, so by the reduced mass the stretch of a bond to one of its atoms is too low, by up to about half where that atom is much the lighter. The layer is held still too, so the stretch of a heavy atom's bond to one of its light atoms can be several times too low. The layer's copies are spectators, and whatever the equation names is added to them. Every structure has that same count, which stay whole on the slab but are arranged anew, and its energy is taken against the layer alone, as its own search arranged it, which needn't be the lowest way. What is added can squeeze the spectators into the rest of a small cell, which can cost more than on a wide face at this coverage. Only a metal atom that is added, bare or in a complex, may bond to spectators, and not if one of its ligands is their like. Any other bond to one counts as another species, and so as another step. Whether such a layer would form, or last at a process's temperature, isn't tested here. Each reactant and product is at its lowest found, in a cell of its own with the whole layer. But SiH4* was sought by landing the free molecule, so a lower form may lie behind a barrier. A path may pass through such a form, and the values still count from the given one.", "the_layer_alone_in_rev-vdW-DF2": {"copies_by_their_bonds": {"I to 1 Nb and 1 Si": 6, "I to 1 Si": 2}}, "search": "The learned potential PET-MAD began 18 scans and 40 guesses with the bonds half made, tried tops in 80 further arrangements of the spectators, and refined the lowest. DFT tried 3 of its lowest paths, and a lower one may exist. Moves between sites, of the spectators too, are taken to be faster than the step.", "known_errors": ["Against 15 barriers of small molecules on Ru, Rh, Ir and NiAl, derived from measurements (three are those of functionals that match molecular beams, one of them RPBE), the mean absolute error was 0.41 eV (46% of the mean size) in rev-vdW-DF2, 0.50 (55%) in r²SCAN+rVV10, 0.35 (39%) in optB88-vdW and 0.16 (18%) in RPBE. On average rev-vdW-DF2 put the 7 from the gas 0.56 eV (77%) too low, the 5 splittings on the surface 0.29 eV (31%) too low and the 3 recombinations 0.28 eV (22%) too high. In rev-vdW-DF2, 29 differences between them of over 0.2 eV (0.87 on average) were 58% off, and 86% had the right sign. So rev-vdW-DF2 missed our pass mark (0.2 eV and 25%, with differences under 50% off and 85% right in sign). RPBE met it. Trends between faces are barely tested. No measured case had a halogen, a precursor or a large ligand, or was on Mo or a silicide.", "That check is of clean faces. Among spectators only two values were checked, water's binding among O on Ru and CO's barrier to burning among O on Rh (with 0.44 of a layer, against the measured 0.5), and the mean absolute error was 0.18 eV (20% of the mean size) in rev-vdW-DF2, 0.33 (37%) in r²SCAN+rVV10, 0.18 (21%) in optB88-vdW and 0.27 (30%) in RPBE. These are too few for a pass.", "A lower arrangement may exist. A fragment that is no step's reactant has seldom had such a start.", "Of 161 random states and tops on covered faces, a search twice as long from another seed found one lower by over 0.1 eV for 29 (18%), by 1.12 eV at most, and only a higher one for 25. It found one for 1 of the 2 that had none.", "In 14 random cases with no spin in the narrower cells, VASP's r²SCAN+rVV10 gave the saddles' heights over their two ends within 0.008 eV of this program's on average (1.0% of their mean size), and 0.04 eV at worst."], "outcome": "The top is a saddle that was converged on DFT's forces, with a negative curvature along its mode. DFT relaxations from its two sides gave the structures before and after it. Those could stop at 0.05 eV/Å, so either may be a shelf and no true minimum.", "top_above_the_reactants_eV": {"covered": {"rev-vdW-DF2": 0.19, "r²SCAN+rVV10": 0.23, "optB88-vdW": 0.27, "RPBE": 0.23, "range": "0.08 eV, 35% of their mean size (0.08 eV without RPBE)"}, "clean": {"rev-vdW-DF2": 0.03, "r²SCAN+rVV10": 0.04, "optB88-vdW": 0.05, "RPBE": 0.04}}, "top_above_the_free_molecule_eV": {"covered": {"rev-vdW-DF2": -0.17, "r²SCAN+rVV10": -0.14, "optB88-vdW": -0.01, "RPBE": 0.53, "range": "0.70 eV, 329% of their mean size (0.16 eV without RPBE)", "signs": "differ, but only by RPBE's"}, "clean": {"rev-vdW-DF2": -0.82, "r²SCAN+rVV10": -0.87, "optB88-vdW": -0.64, "RPBE": -0.18}}, "top_above_the_products_eV": {"covered": {"rev-vdW-DF2": 0.74, "r²SCAN+rVV10": 0.81, "optB88-vdW": 0.94, "RPBE": 0.82, "range": "0.20 eV, 24% of their mean size (0.20 eV without RPBE)"}, "clean": {"rev-vdW-DF2": 0.54, "r²SCAN+rVV10": 0.65, "optB88-vdW": 0.64, "RPBE": 0.54}}, "reaction_energy_eV": {"covered": {"rev-vdW-DF2": -0.56, "r²SCAN+rVV10": -0.58, "optB88-vdW": -0.67, "RPBE": -0.6, "range": "0.11 eV, 18% of their mean size (0.11 eV without RPBE)", "signs": "agree"}, "clean": {"rev-vdW-DF2": -0.51, "r²SCAN+rVV10": -0.61, "optB88-vdW": -0.59, "RPBE": -0.5}}, "rise_of_the_top_from_the_clean_face_eV": {"rev-vdW-DF2": 0.66, "r²SCAN+rVV10": 0.73, "optB88-vdW": 0.62, "RPBE": 0.71, "range": "0.11 eV, 16% of their mean size (0.11 eV without RPBE)", "signs": "agree"}, "entrance": {"about": "A rough estimate of what it costs to get through the layer. PET-MAD pressed the molecule through the layer onto the slab and lifted it off in several ways, and DFT relaxed only the highest point of the lowest one or two, with the height of its centre held and springs that keep its bonds from stretching far, which can raise it. A point whose layer then moved by over 0.8 Å is passed over, so the easiest way in may be lower. It lay 2.3 Å from the slab. That is no saddle, it includes any rearranging of the layer, and the factor has no entropy. The layer moved by up to 0.5 Å in that relaxation, so a point further in may lie higher.", "above_the_free_molecule_eV": {"rev-vdW-DF2": 0.24, "r²SCAN+rVV10": 0.23, "optB88-vdW": 0.27, "RPBE": 1.04, "range": "0.81 eV, 182% of their mean size (0.04 eV without RPBE)", "signs": "agree"}, "°C": [200, 300, 400], "log10_Boltzmann_factor": {"rev-vdW-DF2": [-2.6, -2.1, -1.8], "r²SCAN+rVV10": [-2.4, -2.0, -1.7], "optB88-vdW": [-2.9, -2.4, -2.0], "RPBE": [-11.0, -9.1, -7.8], "range": [8.6, 7.1, 6.1], "range_without_RPBE": [0.5, 0.4, 0.3]}}, "rates": {"about": "By transition-state theory, at kT/h over the highest in free energy of the top and the two sides, with no tunnelling, diffusion or count of equivalent paths. Where two fragments meet, a constant is per site, and is to be multiplied by both coverages. The adsorbate's atoms vibrate harmonically on a rigid slab, with imaginary modes and those under 50 cm⁻¹ raised to that, which understates the entropy of what is loosely bound. They leave out the layer's own vibrations and the entropy of its arrangements.", "°C": [200, 300, 400], "forward": {"rev-vdW-DF2_zero_point_change_to_the_top_eV": -0.03, "rev-vdW-DF2_prefactor_over_the_top_at_300_°C_per_s": "8.5e+12", "log10_rate_constant_per_s": {"rev-vdW-DF2": [11.2, 11.6, 11.8], "r²SCAN+rVV10": [10.8, 11.2, 11.5], "optB88-vdW": [10.3, 10.8, 11.2], "RPBE": [10.8, 11.2, 11.5], "range": [0.9, 0.8, 0.6], "range_without_RPBE": [0.9, 0.8, 0.6]}}, "backward": {"rev-vdW-DF2_zero_point_change_to_the_top_eV": -0.07, "rev-vdW-DF2_prefactor_over_the_top_at_300_°C_per_s": "7.5e+12", "log10_rate_constant_per_s": {"rev-vdW-DF2": [5.6, 6.9, 7.8], "r²SCAN+rVV10": [4.9, 6.3, 7.3], "optB88-vdW": [3.6, 5.2, 6.4], "RPBE": [4.8, 6.2, 7.3], "range": [2.0, 1.7, 1.4], "range_without_RPBE": [2.0, 1.7, 1.4]}}, "from_the_gas": {"about": "Of an ideal gas that is trapped at every collision, and then either leaves or takes this step, on 15 sites a nm². It assumes a free way to where the path begins, which may be a ready hole in the layer, so the real chance may be orders of magnitude lower, as by the entrance's factor.", "collisions_per_site_and_s_at_10_Pa": [14000.0, 13000.0, 12000.0], "log10_chance_per_collision_if_the_way_in_is_free": {"rev-vdW-DF2": [-1.2, -1.4, -1.6], "r²SCAN+rVV10": [-1.4, -1.6, -1.8], "optB88-vdW": [-2.8, -2.8, -2.7], "RPBE": [-8.6, -7.6, -6.8], "range": [7.4, 6.2, 5.2], "range_without_RPBE": [1.6, 1.4, 1.1]}}}, "in_rev-vdW-DF2": {"apart": {"SiH4*": "Si to 1 Nb and 1 Si; H to 1 Nb; H to 1 Si", "H*": "H to 1 Si", "SiH3*": "Si to 1 Nb and 1 Si; H to 1 Nb"}, "along_the_path": {"before": {"eV_against_the_top_on_the_structures_mesh": -0.01, "parting_Si1–H3_Å": 1.75, "bonded": "Si to 2 Nb and 1 Si; H to 1 Nb (×2)"}, "top": {"eV_against_the_top_on_the_structures_mesh": 0.0, "parting_Si1–H3_Å": 1.98, "bonded": "Si to 2 Nb and 1 Si; H to 1 Nb (×2)"}, "after": {"eV_against_the_top_on_the_structures_mesh": -0.05, "parting_Si1–H3_Å": 2.44, "bonded": "Si to 2 Nb and 2 Si; H to 1 Nb; H to 1 Nb and 1 Si"}}, "at_the_top": {"bonds_to_the_slab_Å": {"Si1–Nb(s)": [2.58, 2.85], "Si1–Si(s)": [2.84], "H2–Nb(s)": [1.9], "H3–Nb(s)": [1.85]}, "own_bonds_Å": {"Si1–H2": 1.67, "Si1–H4": 1.5, "Si1–H5": 1.51}, "bader_charge_e": -0.54, "bader_charges_e": {"Si1": 1.64, "H2": -0.57, "H3": -0.35, "H4": -0.62, "H5": -0.64}, "work_function_eV": {"the_layer_alone": 4.75, "with_it": 4.9}, "wavenumbers_cm-1": "332i 147 195 280 394 463 559 630 690 914 1185 1443 1577 1994 2106", "to_the_nearest_spectators_Å": ["H3–I(l) 3.40", "H3–I(l) 3.49", "H5–I(l) 3.50"], "structure_Å": "Si1 0.00 0.00 0.71; H2 -1.63 0.11 0.34; H3 1.60 -1.16 0.56; H4 -0.32 -0.79 1.94; H5 0.32 1.39 1.23; Nb(s) -1.73 0.08 -1.55; Nb(s) 1.28 -1.07 -1.26; Si(s) -1.04 -2.25 -0.67; I(l) 4.73 -0.71 1.81; I(l) 1.68 -4.42 1.82; I(l) 0.59 4.65 2.46"}}, "notes": ["In RPBE the reactant lies above the free molecule at this structure, so barriers and rates from that state mean little there."], "doubts": ["Some of these results are doubtful; see the notes after them."], "notes_on_the_results": {"doubts": ["In rev-vdW-DF2 1 of 2 starts of SiH4* on the clean face didn't stay as they were. The lowest of those became SiH3* + H*, 0.02 eV below the given state, which may be short-lived.", "In rev-vdW-DF2 1 of 5 starts of SiH3* didn't stay as they were. The lowest of those became SiH2* + H*, 0.06 eV above the given state, which may be short-lived.", "The top, with the layer, moves an atom of the slab by about 0.98 Å, so it doesn't simply lie on the face as that was cut."]}, "run_times": ["a search for a fragment's layers with the learned potential PET-MAD (103 atoms): 1,825 s on 16 vCPUs (AMD EPYC).", "anneals by molecular dynamics, and relaxations with a learned potential, and not DFT (95 atoms): 102 s on one shared H100.", "relaxations with a learned potential, and not DFT (95 atoms): 1 s on one shared H100.", "rev-vdW-DF2 relaxation of a slab in our DFT code, 5 runs (95 atoms): 98 to 130 s each on 16 vCPUs (AMD EPYC, Intel Xeon).", "rev-vdW-DF2 single point on a slab in our DFT code, with a search for lower electronic states, 4 runs (95 to 100 atoms): 28 to 353 s each on 16 vCPUs (AMD EPYC).", "a search for a fragment's poses with the learned potential PET-MAD (92 atoms): 183 s on 16 vCPUs (AMD EPYC).", "a search for a step's saddles with the learned potential PET-MAD, 2 runs (92 to 100 atoms): 335 to 1,373 s each on 16 vCPUs (AMD EPYC).", "a search for a fragment's poses among spectators with the learned potential PET-MAD (100 atoms): 1,121 s on 16 vCPUs (AMD EPYC).", "rev-vdW-DF2 search for a saddle and its ends in our DFT code, with the learned potential PET-MAD choosing the steps (100 atoms): 2,076 s on 16 vCPUs (Intel Xeon).", "r²SCAN+rVV10 single point on a slab in our DFT code, with a search for lower electronic states, 2 runs (95 to 100 atoms): 123 to 211 s each on 16 vCPUs (AMD EPYC).", "optB88-vdW single point on a slab in our DFT code, with a search for lower electronic states, 2 runs (95 to 100 atoms): 49 to 58 s each on 16 vCPUs (AMD EPYC, Intel Xeon).", "RPBE single point on a slab in our DFT code, with a search for lower electronic states, 2 runs (95 to 100 atoms): 42 to 45 s each on 16 vCPUs (AMD EPYC, Intel Xeon).", "rev-vdW-DF2 force constants of an adsorbate by finite differences in our DFT code (100 atoms): 486 s on 16 vCPUs (Intel Xeon)."]}